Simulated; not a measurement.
{"formula": "Yb2OS2", "space_group": "P2_1/c", "property": "plasma frequency and Fermi velocity", "method": {"name": "r²SCAN", "program": "The DFT code and BoltzTraP2 26.3.1", "known_error": "In our tests on 28 metals, its plasma frequencies missed the measured ones by 13% in the median and were mostly too high, most of all in the magnets Fe and FeSn, at 1.7 and 2.6 times the measured."}, "notes": ["BoltzTraP2 interpolated the bands from 1177 irreducible k-points. The sums over the Fermi surface are at 300 K, without spin–orbit coupling. The plasma frequency is Drude's, unscreened. All electrons are taken to have one mean free path λ, which isn't calculated. Correlations that make electrons heavier are left out.", "These are the figures of the magnetic order that is given, and can change much with that order.", "The remaining notes are on the crystal's structure and ground state.", "r²SCAN binds trivalent Yb too weakly, by about 0.6 eV for each Yb atom beyond its usual error, and divalent YbCl₂ by 0.4, in our tests against measurement. It also puts Yb's filled 4f levels too high, which narrows the gap of a compound of divalent Yb or closes it.", "r²SCAN can give a metal moments that are too large, or that the real one lacks, and can choose the wrong order."], "caution": "The crystal's structure or ground state is in some doubt; see the notes after the results.", "values": {"plasma_frequency_eV": 0.56, "rms_fermi_velocity_1e5_m_per_s": 0.84, "resistivity_times_mean_free_path_1e-16_ohm_m2": 198, "lowest_plasma_frequency_eV": 0.24, "highest_plasma_frequency_eV": 0.83, "resistivity_times_mean_free_path_along_best_axis_1e-16_ohm_m2": 131, "resistivity_times_mean_free_path_along_worst_axis_1e-16_ohm_m2": 370, "spin_polarisation_of_current_percent": -76}, "structure": {"cell": {"a": 8.224, "b": 6.862, "c": 6.682, "beta": 99.2}, "sites": [["Yb", "4e", 0.0701, 0.1431, 0.3169], ["Yb", "4e", 0.3561, 0.5533, 0.2527], ["O", "4e", 0.1164, 0.0887, 0.6476], ["S", "4e", 0.1787, 0.6332, 0.5757], ["S", "4e", 0.4269, 0.2256, 0.4708]], "relaxed_in": "r²SCAN", "starting_structure": "a calculated one from the Materials Project"}, "ground_state": {"method": "r²SCAN", "program": "dft", "energy_above_hull_meV_per_atom": 55, "magnetic_order": "ferromagnetic", "kind_of_order_is_decided_in_this_method": false}, "notes_on_the_results": {"notes": ["The plasma frequency is 0.83 eV along c, 0.44 along b and 0.24 normal to the bc plane, with a root mean square of 0.56.", "The resistivity times λ is 131 × 10⁻¹⁶ Ω m² at 2° from c, 209 along b and 370 at 2° from the normal to the bc plane, with a harmonic mean of 198.", "The mean plasma frequency is 0.19 eV for the majority spin and 0.53 eV for the minority spin, which add in squares. In these sums the two spins have 0.02 and 0.30 states per eV and atom, with root-mean-square velocities of 1.27 and 0.81 × 10⁵ m/s. With one relaxation time, the current's spin polarisation is 76%, in favour of the minority spin.", "The remaining notes are on the crystal's structure and ground state.", "The crystal's relaxation moved far from the starting structure.", "The magnetic order is undecided, since the lowest states are too close to rank with confidence.", "With an open 4f shell on Yb, the crystal may really have a gap: in our tests r²SCAN left none in NaYbS₂, to which HSE06 gave 2.2 eV."]}, "run_times": {"this_property": ["r²SCAN single point with band energies, 16 runs (20 atoms, 240 k-points, spin-polarised): from 81 s (bands at 66 k-points) to 2.8 min (bands at 196 k-points) on 16 vCPUs, summing to 32 min.", "BoltzTraP2, band interpolation and Boltzmann transport, 4 runs (20 atoms, 18 bands): from 3 s (66 irreducible k-points) to 11 s (1,177 irreducible k-points) on 4 vCPUs (AMD EPYC), summing to 24 s.", "Together these used 8.6 vCPU-hours."]}}